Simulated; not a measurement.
{"formula": "MnPa2S6", "space_group": "Pnnm", "property": "refractive index and optical absorption", "method": {"name": "r²SCAN+rVV10 by independent particles, moved to HSE06's gap, without excitons, local fields, phonons or spin–orbit coupling", "program": "dft", "known_error": "We have no test on magnets, and in our tests on 54 other crystals with direct gaps over 1.2 eV, it missed the refractive index measured below the gap by 3% on average."}, "notes": ["In a magnet one shift for all transitions is crude, and those within an ion's own shell, which colour many such crystals, are missing. If p, d or f levels of Pa form a band edge, spin–orbit coupling mixes them, which can brighten a weak or forbidden transition, though not one that parity forbids, and can shrink the spread between polarisations. r²SCAN+rVV10 misplaces the f levels of Pa, so the transitions from or to them are unreliable.", "Spin–orbit coupling, which is left out, narrows the band gap by an estimated 0.14 eV, and may move the onsets by as much.", "The onsets share the error of HSE06's gap. In our tests on eight chalcogenides of divalent manganese, HSE06 missed the measured gap by 0.3 eV on average, and was about 1 eV too narrow in the one oxide.", "Coordinates of k are in the reciprocal axes of the conventional cell.", "The remaining notes are on the crystal's structure and ground state.", "Few compounds of Pa have been made, so a missing competing phase is likelier than usual.", "Without a U, the gap in r²SCAN+rVV10 of a compound with moments on an open d shell can be several times too narrow.", "With spin–orbit coupling a gap in r²SCAN+rVV10 is usually too narrow, so it needn't be nearer the real one than the gap without.", "r²SCAN+rVV10 can choose the wrong magnetic order, or give one to a crystal that really has none."], "values": {"refractive_index_at_long_wavelengths": 2.79, "electronic_permittivity": 7.78, "refractive_index_at_589_nm": 3.76, "refractive_index_at_589_nm_by_polarisation": {"along a": 3.54, "along b": 3.68, "along c": 4.06}, "birefringence_at_long_wavelengths": 0.17, "birefringence_at_589_nm": 0.523, "abbe_number": null, "onset_of_direct_absorption_at_1_per_μm_eV": 1.96, "onset_above_band_gap_eV": 0.0, "onset_of_direct_absorption_at_10_per_μm_eV": 2.08, "direct_absorption_at_589_nm_per_μm": 13, "efficiency_of_an_ideal_solar_cell_0.5_μm_thick_by_direct_absorption_percent": 23.6}, "structure": {"cell": {"a": 6.104, "b": 6.395, "c": 11.353}, "sites": [["Mn", "2a", 0, 0, 0], ["Pa", "4f", 0, 0.5, 0.1774], ["S", "4g", 0.2226, 0.3339, 0], ["S", "8h", 0.2478, 0.8361, 0.1582]], "relaxed_in": "r²SCAN+rVV10", "starting_structure": "a calculated one from the Alexandria database"}, "ground_state": {"method": "r²SCAN+rVV10", "program": "dft", "energy_above_hull_meV_per_atom": 71, "magnetic_order": "antiferromagnetic"}, "notes_on_the_results": {"notes": ["Every transition is moved up by 0.86 eV, which makes the least direct gap 1.96 eV, as in HSE06. That is also its band gap.", "The transition across r²SCAN+rVV10's least direct gap, at a point near k = (0.08, 0.13, 0.44), is weak: its Kane energy 2|p|²/m is 0.06 eV, as a mean over polarisations (0.00 along a, 0.17 along b and 0.00 along c). The first transition at that point whose mean Kane energy is 1 eV or more lies 2.88 eV higher.", "Some polarisation reaches 1 per μm at 1.96 eV, and at 2.07 eV all of them do, a spread of 0.11 eV. By axis, it is first reached at 2.07 eV along a, 1.96 eV along b and 1.98 eV along c.", "Up to 9 eV, the mean ε₂, smoothed by 0.1 eV, has peaks of 5.4 at 2.2 eV, 6.8 at 3.5 eV and 7.6 at 4.6 eV.", "Light of 589 nm lies above the direct gap, so the index there is the real part of a complex one, which we haven't tested and which can change fast with the wavelength. The mean index doesn't rise from 656 nm to 486, where it is 3.35 and 2.97, so it has no Abbe number.", "Sunlight (AM1.5G) offers 15.5 mA/cm² above the band gap of 1.96 eV, of which a film 500 nm thick on a mirror, with no reflection at its front, absorbs 15.4. With only the radiative loss of a perfect absorber with that gap, a film's efficiency would be 23.6%."]}, "run_times": {"this_property": ["HSE06 single point with band energies (18 atoms, 18 k-points, bands at 9 k-points, spin-polarised): 13 min on 16 vCPUs (Intel Xeon).", "r²SCAN+rVV10 single point with independent-particle optics, 2 runs (18 atoms, 90 k-points, spin-polarised): 1.8 min (1 k-point for the optics, 85 empty bands) and 17 min (139 empty bands, k·p interpolation between the k-points) on 16 vCPUs (Intel Xeon).", "Together these used 8.4 vCPU-hours."]}}